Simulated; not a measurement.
{"formula": "CaAgSeF", "space_group": "P4/nmm", "property": "relaxed structure and formation energy", "method": {"name": "r²SCAN", "program": "dft", "known_error": "On compounds other than oxides and halides in our tests, it missed measured formation enthalpies by 0.06 eV per atom and volumes by 1.6% on average. Its competing phases and elements may have used any of our builds. Put on one zero, their energies agreed within 0.13 meV per atom in nine of ten, but about one magnetic run in fifty ended in another state."}, "notes": ["A learned potential took the relaxation's first steps, and DFT finished it. No distortion of lower symmetry was looked for, except any that an order of spins or orbitals brings, so the crystal may be unstable against one.", "The hull is built from a list of measured and predicted phases of these elements, in the same method. Most of those were relaxed by a learned potential and then loosely by DFT, which in a few left the potential's cell as it was.", "In our tests the cohesive energies of 22 transition metals missed by 0.4 eV per atom on average, and a compound carries its elements' errors in proportion.", "The formation energy is relative to fcc Ag, fcc Ca, trigonal Se and F₂ molecules.", "Our list of phases has no other structure of this formula, so none was compared.", "r²SCAN puts Cu's and Ag's filled d levels too high, so such a compound's gap is typically 0.6 to 1.1 eV too narrow, and can close."], "values": {"formation_energy_eV_per_atom": -2.202, "energy_above_hull_meV_per_atom": 21, "cohesive_energy_eV_per_atom": 4.29, "band_gap_eV": 1.57, "gap_is_direct": true, "least_direct_gap_eV": 1.57, "density_g_per_cm3": 5.56, "volume_Å3_per_atom": 18.37, "magnetic_order": "none", "dimensions_of_bonding": 3, "is_polar": false, "nearest_neighbours_Å": {"Ca–F": 2.36, "Ag–Se": 2.78}, "neighbours": {"Ag": "4 Se at 2.78 Å and 4 Ag at 2.82 Å [AgSe₄ tetrahedron, angles 92 to 119°]", "Ca": "4 F at 2.36 Å and 4 Se at 3.15 Å", "Se": "4 Ag at 2.78 Å and 4 Ca at 3.15 Å", "F": "4 Ca at 2.36 Å"}, "shortest_distances_of_other_pairs_Å": {"Ca–Ca": 3.8, "Ag–Ca": 3.89}, "lowest_mixture_of_other_formulas": [{"formula": "Ag2Se", "space_group": "P2_12_12_1", "share_of_atoms": 0.375, "formation_energy_eV_per_atom": -0.132, "structure_is_from": "the Materials Project"}, {"formula": "CaF2", "space_group": "Fm-3m", "share_of_atoms": 0.375, "formation_energy_eV_per_atom": -4.245, "structure_is_from": "the Materials Project"}, {"formula": "CaSe", "space_group": "Fm-3m", "share_of_atoms": 0.25, "formation_energy_eV_per_atom": -2.324, "structure_is_from": "the Materials Project"}], "energy_above_that_mixture_meV_per_atom": 21}, "structure": {"origin_choice": 2, "cell": {"a": 3.991, "c": 9.229}, "sites": [["Ag", "2a", 0.75, 0.25, 0], ["Ca", "2c", 0.25, 0.25, 0.3624], ["Se", "2c", 0.25, 0.25, 0.7899], ["F", "2b", 0.75, 0.25, 0.5]], "relaxed_in": "r²SCAN", "before_relaxation": {"source": "a calculated one, made by putting other elements into a structure from the Materials Project or the Crystallography Open Database and relaxing it with the learned potential PET-OMat", "space_group": "P4/nmm", "origin_choice": 2, "cell": {"a": 4.044, "c": 9.251}, "sites": [["Ag", "2a", 0.75, 0.25, 0], ["Ca", "2c", 0.25, 0.25, 0.3606], ["Se", "2c", 0.25, 0.25, 0.7907], ["F", "2b", 0.75, 0.25, 0.5]]}}, "notes_on_the_results": {"notes": ["Through its 4 Se, Ag shares edges with 4 Ag and 4 Ca, and corners with 4 Ag (Ag–Se–Ag 92°) and 8 Ca. Through its 4 Se and 4 F, Ca shares faces with 4 Ca, edges with 4 Ag and 4 Ca, and corners with 8 Ag and 4 Ca.", "No moments survive from a start with parallel spins.", "The band gap is direct, at Γ."]}, "run_times": {"relaxation_and_ground_state": ["The learned potential PET-MAD, first guess at the structure, which DFT may not use (8 atoms): 10 s on 4 vCPUs (Intel Xeon).", "r²SCAN single point, 2 runs (8 atoms): 9 s (64 k-points, spin-polarised) and 9 s (256 k-points) on 4 vCPUs (AMD EPYC).", "r²SCAN relaxation (8 atoms, 64 k-points, 6 steps): 10 s on 4 vCPUs (AMD EPYC).", "r²SCAN single point with band energies, 2 runs (8 atoms, 64 k-points): 6 s (bands at 3 k-points) and 11 s (bands at 63 k-points) on 4 vCPUs (AMD EPYC).", "Together these used 3.7 vCPU-minutes."]}}